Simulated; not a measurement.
{"formula": "TaFeGe", "space_group": "Pnma", "property": "barrier to an atom's migration", "of": {"atom": "Fe", "mechanism": "vacancy", "path": "the easiest"}, "method": {"name": "r²SCAN in a supercell, on paths from nudged elastic bands in the learned potential PET-OMat", "program": "The DFT code, with UPET 0.3.1 and ASE 3.30 for the paths", "known_error": ""}, "notes": ["The barrier is the least energy, above the lowest form of one isolated vacancy, at which the hops that were found join into an endless path. The energy to make the vacancy, its binding to other defects, and zero-point motion are left out.", "The supercell has 48 atoms and repeats every 9.6 Å, with the crystal's lattice held. The vacancy is neutral, since the crystal is a metal.", "The potential's own figures and the size corrections come from structures that the learned potential PET-OMat relaxed and DFT didn't. The potential was trained on PBE.", "Only hops between Fe's own sites were tried, though in an alloy a path through another element's may be lower.", "Each energy has its own size correction, for the strain between the defect and its periodic copies, which the potential finds in a cell of 288 atoms.", "For such a defect a potential can be much farther from DFT than for a simple ion in a salt. PET-OMat takes no spins as input, and learned mostly from parallel ones.", "The search follows a limited number of forms and hops, and can miss a lower path.", "Fixed settings of the search for hops, unless a run says otherwise: BFGS relaxes the defect's forms to 0.015 eV/Å or for 150 steps, whichever comes first. Each hop is first relaxed halfway along, in up to 5 of the roomiest ways past the atoms in between. Only hops that may bear on a barrier, and a few more, get a band, by one of those ways. Another way gets one only if its middle lies below that band's top, so a lower way can be missed. A band starts with 5 to 9 images between its ends, and has springs of 1 eV/Å² and the improved tangent. FIRE moves it to 0.3 eV/Å or for 25 steps, and then, with its top image climbing and looser limits for the others, to 0.04 eV/Å or for 80 steps. A band that passes a resting place is split there. A top image that hasn't settled is then moved on its own, by BFGS. A hop is given up if its ends relax to other places, if over 0.12 eV/Å is left on its top image, or if an atom jumps over 2.2 Å between images. In a larger cell BFGS relaxes each form and saddle to 0.01 eV/Å or for 110 steps, with a saddle kept from moving along its unstable mode, or along its band if none is found. It counts as lost there if its fastest atom's distance to one of its 4 nearest neighbours changes by over 0.3 Å. Any band still running 120 minutes into the search is stopped, and so is any relaxation at 180 minutes.", "Fixed settings of the denser bands in PET-OMat: up to 12 hops that still have no saddle, and may decide the easiest path or the barrier that was asked for, get such bands from two starts, and keep the lower. Those have 7 to 35 images between their ends, whatever number the run has set, and springs of 5 eV/Å². FIRE moves them whole for up to 250 steps, and only then do their top images climb, by BFGS. They are given up 220 minutes into the search, and in this potential the search's other two limits on time are 180 minutes longer than usual.", "Fixed settings of DFT's correction of a hop: it takes up to 10 quasi-Newton steps, which start from the potential's force constants and move no atom over 0.2 Å. They end once the next is predicted to change the energy by under 0.02 eV, or 0.06 after the last that is allowed, and that change is added. A saddle whose first forces reach 0.15 eV/Å (rms) is also tested by a step off it, if any step is left.", "The values leave out spin–orbit coupling.", "The remaining notes are on the crystal's structure and ground state.", "r²SCAN can give a metal moments that are too large, or that the real one lacks, and can choose the wrong order."], "structure": {"cell": {"a": 6.413, "b": 3.565, "c": 7.626}, "sites": [["Ta", "4c", 0.0378, 0.25, 0.1627], ["Fe", "4c", 0.1351, 0.25, 0.5615], ["Ge", "4c", 0.2634, 0.25, 0.8643]], "relaxed_in": "r²SCAN", "starting_structure": "a calculated one from the Materials Project"}, "values": {"barrier_eV": 2.0, "path_crosses_the_crystal": "along b", "hops_calculated_in_DFT": [{"between": "two Fe sites", "length_Å": 2.66, "saddle_above_the_lowest_form_eV": 2.0}], "neighbours_of_the_moving_atom": {"at_the_limiting_saddle": "2 Ge at 2.26 Å, 2 Ta at 2.76 Å and 2 Fe at 2.82 Å", "nearest_other_atom_there": "Ge at 3.04 Å", "nearest_Ge_there_had_they_not_moved": "2.04 Å", "nearest_Ge_when_it_is_on_its_lattice_site": "4 at 2.44 Å"}, "size_correction_in_the_barrier_eV": 0.07, "by_the_learned_potential_alone": {"barrier_eV": 2.06, "energies_along_the_limiting_hop_without_size_correction_eV": [0.0, 0.22, 1.19, 2.0, 1.16, 0.19, 0.01], "limiting_hop_bows_by_Å": 0.2}}, "ground_state": {"method": "r²SCAN", "program": "dft", "energy_above_hull_meV_per_atom": 0, "magnetic_order": "antiferromagnetic"}, "notes_on_the_results": {"notes": ["The supercell's net moment is 3.0 μB with the vacancy at rest, and 2.4 at the saddle, where the moving Fe has 2.8. Each was started from one pattern of spins, and other states of the spins or orbitals, which weren't searched, could shift the barrier. Hops that differ only in the spins of their two sites count as one, so another of them may be lower.", "On the potential's vacancy and saddle, r²SCAN found forces of 0.26 eV/Å (rms). Relaxing them in r²SCAN moved atoms by up to 0.11 Å. That took 3 steps for the vacancy and 4 steps for the saddle.", "Of 7 candidate hops, the potential has a finished band for 6. With no correction for the cell's size, it has the limiting hop's top at 2.00 eV. The lowest hops that this calculation left to the potential are one of 3.57 Å along b, with its top at 3.09 eV; one of 4.31 Å in the ac plane, at 4.04 eV; one of 5.59 Å, at 4.13 eV. Those with no finished band include one of 5.73 Å in the ac plane, whose roughly relaxed middle lies at 3.81 eV.", "No barrier is given for all three directions, since the lowest path that was found between Fe's own sites needs a hop of 5.59 Å, while Ge's lie 2.42 Å from them, so that a cycle of jumps through those, which isn't tried, may be lower.", "In the supercell the potential has 2.00 eV for the saddle that limits its own easiest path, and on the same structures, with no atom moved, a second potential, MACE-MPA-0, has 1.67 eV."]}, "run_times": {"this_property": ["The learned potential PET-OMat, relaxations and nudged elastic bands for a vacancy's hops, then single points of the smaller cell in MACE-MPA-0 (47 atoms, at least 6 paths, minima and saddles relaxed again with 287 atoms): 13 min on 16 vCPUs (Intel Xeon).", "The learned potential PET-OMat, finite-difference Hessian to precondition DFT's steps, 2 runs (47 atoms): 25 to 26 s each on 4 vCPUs (AMD EPYC).", "r²SCAN single point, 10 runs (47 atoms, 72 k-points, spin-polarised): 89 s to 5.4 min each on 16 vCPUs, summing to 34 min.", "Together these used 13 vCPU-hours."]}}